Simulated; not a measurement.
{"material": "amorphous SiO₂/largely crystalline HfO₂ with an oxide layer of 50% Ga and 50% Gd", "family": "dipole layers between amorphous silica and largely crystalline hafnia", "design": {"dopant": "Ga", "codopant": "Gd", "share": 50}, "added_cations_1e14_per_cm2": {"Ga": 3.63, "Gd": 3.63}, "method": "Learned potentials made this structure. NEP89 quenched the two films, and PET-MAD relaxed them, and then, with every mass set to 25 u, melted the middle of the stack at 5000 K, held it at 3200 K for 4.5 ps, cooled it to 1400 K in 9 ps and then to 100 K, and relaxed it. r²SCAN in VASP at 420 eV (PAW, Γ point, dipole correction) then relaxed it for up to 12 steps, towards 0.12 eV/Å. Atoms tagged 0 stayed where the potentials put them, and those tagged 2 moved as one body. A threshold shift is the vacuum step of a blank, which is the same stack with a layer of HfO₂, less this stack's. The learned potential is poor for open 4f shells, so it melted Y in place of Gd, and only the DFT relaxation tells the two apart. There Gd is trivalent, with its 4f electrons held in the core, so their levels are left out of the gap. Our DFT code has no PAW file of Eu, Gd or Yb with 4f in the core, so VASP calculated these cells. The undoped ones are our DFT code's.", "check_against_measurements": "This method missed its check: for six elements, differences between mean shifts were 0.32 V off, where 0.25 was allowed and predicting no change gives 0.44. That supports a large change's direction, and not its size. The other quantities are unchecked. No measured shift was compared for Ga. Measured with Gd alone, in other stacks: about −0.35 V from a cap of unknown dose, though +0.11 V without the gate's silicon overlayer (Caraveo-Frescas et al., Applied Physics Letters, 2012).", "limits": "There is no silicon channel, gate metal or fixed charge, and the layer was put at the interface by hand. The potentials have no explicit long-range electrostatics. PET-MAD's energies favour large dipoles more than r²SCAN's do, so it probably exaggerates differences between layers. The slab's free faces can set its gap. The melt's height is fixed by an assumed volume for each oxide, which the added thickness mostly repeats.", "note": "This is one small glass. Its step scatters from glass to glass by 0.6 to 1.2 V, depending on the layer, so only the mean of many is a prediction. A state's shares are of its weight inside VASP's PAW spheres, and another division would give other shares.", "zero_of_the_shifts": "The blank only adds HfO₂ to HfO₂, which should shift nothing, yet its vacuum step lies 0.26 ± 0.05 V from that of the stack with no layer, for an unknown cause. So the zero of these shifts is unsure by about that much, and those from the blank were mostly more negative than the measured ones. This layer's mean shift is negative from the blank and positive from the stack with no layer, so the calculation doesn't show which way it moves a threshold.", "threshold_shift_of_all_cells_V": {"mean": -0.247, "standard_error": 0.072, "cells": 127, "mean_from_the_stack_with_no_layer": 0.017}, "r2SCAN": {"vacuum_step_hafnia_less_silica_eV": -1.531, "slab_gap_eV": 3.976, "highest_filled_state_shares": {"Si": 0.0, "O": 0.95, "Hf": 0.01, "Gd": 0.02, "Ga": 0.01}, "lowest_empty_state_shares": {"Si": 0.0, "O": 0.15, "Hf": 0.82, "Gd": 0.03, "Ga": 0.0}, "threshold_shift_V": 0.126, "largest_force_left_eV_per_angstrom": 0.075, "dopants": {"Ga": {"effective_coordination_number": 3.82, "oxygen_bond_angstrom": 1.854, "share_of_its_oxygens_on_Si": 0.44, "share_of_its_oxygens_on_Hf": 0.56}, "Gd": {"effective_coordination_number": 5.65, "oxygen_bond_angstrom": 2.318, "share_of_its_oxygens_on_Si": 0.55, "share_of_its_oxygens_on_Hf": 0.6}}, "Si_O_Si_bridges": 40, "oxygens_on_one_Si": 16, "O_O_bonds": 0}, "structure_from_the_learned_potentials": {"cell_angstrom": [10.5, 10.5, 29.0], "elements": "Si O Si O O Si Si O Si O O O O Si O Si O O O O Si O Si O O Si Si Si O O O O Si O O Si O O O Si O O O Si O Si O O O O O O O Si Si O O O O O O O Si Si Si O Si O O Si O O O Hf O O O Hf Hf O Hf O O O O O O O O O O Hf O O O Hf O O O Hf O O O O O Hf O O O Hf O Hf O Hf Hf O Hf O O O O O Hf Hf O Hf Hf O O O Hf O Hf Hf O O Hf O O O Hf O Hf Hf Gd O O Ga O O O O Ga O Gd Gd Gd O O O O Ga O Ga", "tags": "00001100011011111111101000011110101011010100110101001100111000000000110012211121221212212221111111212211222122122122121112221111221221122122211111111111111111111111", "positions_angstrom": [[4.75, 7.036, 8.706], [2.42, 5.132, 5.96], [0.911, 1.338, 6.225], [9.968, 1.146, 5.456], [0.557, 1.711, 12.132], [7.222, 5.569, 9.31], [4.015, 5.354, 6.338], [6.361, 6.863, 8.916], [9.177, 10.267, 5.889], [10.112, 7.473, 9.759], [8.596, 1.245, 12.37], [8.077, 5.046, 8.059], [8.498, 8.867, 17.125], [7.981, 2.558, 13.066], [6.233, 4.394, 9.8], [5.512, 7.246, 14.872], [2.662, 4.133, 10.439], [9.857, 6.527, 12.302], [4.692, 0.473, 9.527], [1.903, 8.791, 9.765], [1.625, 4.809, 9.416], [4.184, 5.686, 7.947], [2.978, 8.3, 10.932], [8.884, 2.545, 8.171], [4.571, 6.675, 5.55], [6.017, 2.934, 6.313], [1.333, 4.062, 6.554], [1.441, 2.564, 13.195], [2.358, 7.382, 12.115], [2.128, 10.078, 15.156], [3.316, 9.689, 11.743], [9.097, 10.41, 7.529], [3.61, 3.591, 11.625], [2.568, 8.235, 5.569], [6.988, 2.031, 14.304], [8.727, 3.839, 7.198], [4.19, 4.761, 12.482], [6.909, 1.696, 9.874], [7.56, 3.459, 6.108], [9.786, 6.183, 10.708], [10.188, 4.301, 6.561], [7.184, 3.374, 11.949], [1.618, 2.688, 5.719], [0.97, 7.788, 8.922], [1.801, 6.356, 8.949], [9.929, 0.668, 11.606], [4.386, 8.223, 7.646], [3.057, 1.56, 17.26], [6.209, 0.022, 7.565], [9.769, 0.794, 9.985], [0.701, 8.116, 7.387], [10.209, 9.089, 5.369], [0.162, 4.889, 10.195], [6.246, 0.519, 14.17], [6.171, 10.5, 5.935], [0.667, 1.459, 7.825], [8.202, 5.92, 10.532], [4.814, 2.616, 11.023], [4.172, 7.493, 10.151], [5.818, 1.536, 5.474], [7.659, 10.104, 5.359], [1.819, 3.884, 8.076], [4.148, 8.184, 6.023], [5.887, 1.155, 8.675], [1.2, 8.951, 6.083], [4.926, 4.071, 5.921], [9.696, 1.158, 8.415], [5.078, 9.391, 5.434], [6.42, 7.585, 13.619], [6.36, 3.031, 10.625], [1.77, 10.483, 6.095], [5.759, 2.565, 7.884], [1.625, 7.528, 19.949], [4.371, 2.504, 23.216], [0.371, 9.508, 21.628], [1.269, 2.047, 14.695], [6.183, 7.723, 16.321], [5.065, 0.941, 17.565], [7.037, 7.754, 22.114], [1.484, 5.781, 18.126], [4.373, 6.003, 23.215], [3.228, 0.755, 23.638], [9.185, 0.694, 19.52], [5.67, 7.753, 23.586], [5.7, 0.405, 12.676], [0.373, 6.006, 21.628], [5.621, 9.507, 21.63], [3.987, 4.107, 18.614], [0.418, 4.254, 23.583], [8.147, 2.504, 21.825], [8.149, 6.004, 21.823], [4.949, 4.559, 16.793], [7.065, 5.0, 16.688], [4.526, 1.42, 19.388], [8.727, 6.571, 14.763], [1.245, 1.01, 16.404], [0.828, 9.972, 17.659], [0.958, 2.72, 17.935], [8.477, 4.254, 23.636], [10.418, 6.087, 19.446], [5.618, 2.505, 21.629], [3.229, 7.755, 23.637], [5.074, 5.678, 15.027], [9.771, 8.246, 19.558], [0.368, 2.503, 21.625], [9.622, 2.503, 23.213], [3.226, 4.255, 23.641], [7.483, 10.016, 14.509], [5.668, 4.253, 23.585], [9.625, 9.503, 23.216], [9.496, 1.23, 16.287], [9.622, 6.003, 23.213], [0.421, 0.755, 23.585], [5.299, 8.178, 18.455], [1.786, 4.254, 22.112], [2.899, 9.505, 21.826], [0.895, 9.4, 19.49], [5.621, 6.004, 21.628], [1.933, 4.192, 20.09], [4.089, 9.48, 17.413], [9.597, 4.177, 19.654], [8.479, 0.756, 23.64], [4.373, 9.505, 23.215], [7.036, 0.754, 22.115], [1.131, 6.687, 14.508], [8.193, 9.427, 19.015], [10.242, 5.36, 14.094], [6.982, 7.955, 19.682], [2.896, 2.505, 21.827], [2.9, 6.003, 21.826], [8.036, 6.78, 16.572], [5.669, 0.756, 23.587], [1.785, 0.754, 22.111], [3.193, 5.955, 19.358], [4.566, 6.333, 17.825], [8.148, 9.505, 21.832], [1.788, 7.754, 22.112], [5.912, 2.669, 16.892], [8.479, 7.752, 23.64], [0.42, 7.756, 23.584], [7.035, 4.254, 22.112], [2.964, 4.464, 15.989], [10.295, 2.368, 19.642], [2.932, 2.47, 19.168], [8.23, 3.176, 16.049], [5.11, 0.346, 15.337], [8.891, 3.587, 13.902], [8.924, 10.063, 15.76], [10.14, 9.644, 12.076], [1.246, 4.196, 13.243], [4.01, 7.943, 14.71], [2.933, 2.377, 12.514], [3.772, 9.515, 15.613], [9.184, 6.255, 18.003], [1.257, 8.77, 13.55], [3.05, 5.758, 13.953], [8.422, 8.257, 13.235], [1.544, 0.932, 19.974], [9.918, 9.045, 14.65], [6.413, 10.153, 18.352], [4.095, 7.683, 19.856], [4.483, 0.527, 11.328], [10.24, 4.432, 15.965], [1.337, 4.394, 16.869]]}, "structure_after_r2SCAN": {"cell_angstrom": [10.5, 10.5, 29.0], "elements": "Si O Si O O Si Si O Si O O O O Si O Si O O O O Si O Si O O Si Si Si O O O O Si O O Si O O O Si O O O Si O Si O O O O O O O Si Si O O O O O O O Si Si Si O Si O O Si O O O Hf O O O Hf Hf O Hf O O O O O O O O O O Hf O O O Hf O O O Hf O O O O O Hf O O O Hf O Hf O Hf Hf O Hf O O O O O Hf Hf O Hf Hf O O O Hf O Hf Hf O O Hf O O O Hf O Hf Hf Gd O O Ga O O O O Ga O Gd Gd Gd O O O O Ga O Ga", "tags": "00001100011011111111101000011110101011010100110101001100111000000000110012211121221212212221111111212211222122122122121112221111221221122122211111111111111111111111", "positions_angstrom": [[4.75, 7.036, 8.706], [2.42, 5.132, 5.96], [0.911, 1.338, 6.225], [9.968, 1.146, 5.456], [0.625, 1.872, 11.985], [7.223, 5.571, 9.305], [4.015, 5.354, 6.338], [6.361, 6.863, 8.916], [9.177, 10.267, 5.889], [10.099, 7.475, 9.726], [8.699, 1.314, 12.383], [8.077, 5.046, 8.059], [8.626, 8.961, 17.055], [8.063, 2.648, 13.021], [6.231, 4.393, 9.769], [5.602, 7.4, 14.797], [2.686, 4.142, 10.419], [9.914, 6.564, 12.246], [4.691, 0.483, 9.527], [1.905, 8.803, 9.751], [1.635, 4.812, 9.408], [4.184, 5.686, 7.947], [3.001, 8.344, 10.906], [8.884, 2.545, 8.171], [4.571, 6.675, 5.55], [6.017, 2.934, 6.313], [1.333, 4.062, 6.554], [1.475, 2.685, 13.106], [2.414, 7.412, 12.087], [2.251, 10.258, 15.096], [3.323, 9.738, 11.723], [9.097, 10.41, 7.529], [3.674, 3.637, 11.587], [2.568, 8.235, 5.569], [7.057, 2.136, 14.246], [8.727, 3.839, 7.198], [4.306, 4.826, 12.375], [6.93, 1.682, 9.859], [7.56, 3.459, 6.108], [9.789, 6.182, 10.675], [10.188, 4.301, 6.561], [7.257, 3.406, 11.876], [1.618, 2.688, 5.719], [0.97, 7.788, 8.922], [1.81, 6.362, 8.952], [10.015, 0.76, 11.574], [4.386, 8.223, 7.646], [3.202, 1.688, 17.131], [6.209, 0.022, 7.565], [9.755, 0.803, 9.973], [0.701, 8.116, 7.387], [10.209, 9.089, 5.369], [0.161, 4.886, 10.164], [6.337, 0.618, 14.134], [6.171, 10.5, 5.935], [0.667, 1.459, 7.825], [8.204, 5.92, 10.525], [4.853, 2.622, 11.008], [4.187, 7.523, 10.14], [5.818, 1.536, 5.474], [7.659, 10.104, 5.359], [1.819, 3.884, 8.076], [4.148, 8.184, 6.023], [5.887, 1.155, 8.675], [1.2, 8.951, 6.083], [4.926, 4.071, 5.921], [9.696, 1.158, 8.415], [5.078, 9.391, 5.434], [6.463, 7.779, 13.524], [6.393, 3.034, 10.591], [1.77, 10.483, 6.095], [5.759, 2.565, 7.884], [1.823, 7.667, 19.74], [4.59, 2.63, 23.001], [0.59, 9.634, 21.412], [1.244, 2.152, 14.592], [6.298, 7.878, 16.234], [5.214, 1.062, 17.475], [7.256, 7.88, 21.898], [1.617, 5.916, 17.965], [4.593, 6.129, 23.0], [3.447, 0.881, 23.423], [9.278, 0.843, 19.422], [5.889, 7.879, 23.37], [5.76, 0.464, 12.656], [0.592, 6.132, 21.412], [5.841, 9.633, 21.414], [4.182, 4.239, 18.495], [0.637, 4.38, 23.367], [8.366, 2.63, 21.609], [8.369, 6.131, 21.607], [5.081, 4.689, 16.678], [7.142, 5.172, 16.649], [4.644, 1.546, 19.266], [8.78, 6.675, 14.671], [1.359, 1.171, 16.309], [0.915, 10.116, 17.505], [1.091, 2.849, 17.79], [8.697, 4.381, 23.42], [10.572, 6.222, 19.276], [5.838, 2.632, 21.414], [3.449, 7.881, 23.422], [5.209, 5.82, 14.925], [9.95, 8.375, 19.405], [0.587, 2.629, 21.41], [9.842, 2.629, 22.997], [3.446, 4.381, 23.425], [7.58, 10.138, 14.49], [5.888, 4.379, 23.37], [9.845, 9.63, 23.001], [9.599, 1.363, 16.247], [9.841, 6.129, 22.998], [0.64, 0.882, 23.369], [5.451, 8.291, 18.346], [2.005, 4.381, 21.896], [3.119, 9.631, 21.61], [1.072, 9.51, 19.307], [5.841, 6.13, 21.413], [2.108, 4.331, 19.895], [4.203, 9.609, 17.402], [9.769, 4.299, 19.494], [8.699, 0.882, 23.425], [4.592, 9.631, 22.999], [7.255, 0.881, 21.899], [1.198, 6.777, 14.47], [8.341, 9.552, 18.922], [10.317, 5.478, 14.028], [7.155, 8.055, 19.541], [3.116, 2.631, 21.612], [3.119, 6.13, 21.61], [8.145, 6.925, 16.483], [5.889, 0.882, 23.372], [2.005, 0.88, 21.895], [3.344, 6.082, 19.178], [4.656, 6.484, 17.663], [8.367, 9.631, 21.616], [2.007, 7.88, 21.896], [6.037, 2.797, 16.8], [8.698, 7.878, 23.424], [0.639, 7.882, 23.368], [7.254, 4.38, 21.896], [3.098, 4.565, 15.867], [10.422, 2.483, 19.479], [3.076, 2.609, 19.001], [8.323, 3.31, 16.012], [5.206, 0.464, 15.303], [8.962, 3.711, 13.824], [9.043, 10.188, 15.709], [10.295, 9.756, 12.052], [1.292, 4.312, 13.147], [4.08, 8.071, 14.684], [2.999, 2.462, 12.529], [3.862, 9.643, 15.6], [9.333, 6.37, 17.859], [1.386, 8.889, 13.532], [3.158, 5.878, 13.844], [8.503, 8.381, 13.134], [1.696, 1.06, 19.781], [10.004, 9.134, 14.601], [6.58, 10.29, 18.24], [4.296, 7.749, 19.756], [4.509, 0.579, 11.333], [10.332, 4.546, 15.868], [1.456, 4.525, 16.72]]}, "run_times": ["melt and quench of 2 cells with the learned potential PET-MAD, 64 runs (164 atoms): 2,057 to 6,006 s each on 4 vCPUs (AMD EPYC, Intel Xeon).", "r²SCAN relaxation in VASP, 128 runs (164 atoms): 803 to 10,857 s each on 16 vCPUs (AMD EPYC, Intel Xeon).", "HSE06 single point in VASP, 4 runs (164 atoms): 1,574 to 2,315 s each on 16 vCPUs (AMD EPYC, Intel Xeon)."]}